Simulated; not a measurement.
{"formula": "RhSbTe", "space_group": "P2_1/c", "property": "relaxed structure and formation energy", "method": {"name": "r²SCAN", "program": "dft", "known_error": "On compounds other than oxides and halides in our tests, it missed measured formation enthalpies by 0.06 eV per atom and volumes by 1.6% on average. Its competing phases and elements may have used any of our builds. Put on one zero, their energies agreed within 0.13 meV per atom in nine of ten, but about one magnetic run in fifty ended in another state."}, "notes": ["A learned potential took the relaxation's first steps, and DFT finished it. No distortion of lower symmetry was looked for, except any that an order of spins or orbitals brings, so the crystal may be unstable against one.", "The values with spin–orbit coupling rest on a further run, with no atom moved. All the others leave it out.", "The hull is built from a list of measured and predicted phases of these elements, in the same method. Most of those were relaxed by a learned potential and then loosely by DFT, which in a few left the potential's cell as it was.", "In our tests the cohesive energies of 22 transition metals missed by 0.4 eV per atom on average, and a compound carries its elements' errors in proportion.", "The states at the Fermi level are averaged over about 0.1 eV.", "The formation energy is relative to fcc Rh, rhombohedral Sb and trigonal Te."], "values": {"formation_energy_eV_per_atom": -0.558, "energy_above_hull_meV_per_atom": 0, "cohesive_energy_eV_per_atom": 3.98, "band_gap_eV": 0.0, "states_at_fermi_level_per_eV_per_atom": 0.11, "unenhanced_sommerfeld_coefficient_mJ_per_K2_per_mol_of_atoms": 0.25, "density_g_per_cm3": 8.42, "volume_Å3_per_atom": 23.16, "magnetic_order": "none", "formation_energy_with_spin_orbit_eV_per_atom": -0.55, "band_gap_with_spin_orbit_eV": 0.0, "states_at_fermi_level_with_spin_orbit_per_eV_per_atom": 0.1, "dimensions_of_bonding": 3, "is_polar": false, "nearest_neighbours_Å": {"Rh–Sb": 2.62, "Rh–Te": 2.65}, "neighbours": {"Rh": "3 Sb (1 at 2.62 and 2 at 2.63 Å) and 3 Te (1 at 2.65, 1 at 2.69 and 1 at 2.71 Å)", "Sb": "3 Rh (1 at 2.62 and 2 at 2.63 Å) and 1 Te at 2.87 Å [1 more Te at 3.60 Å]", "Te": "3 Rh (1 at 2.65, 1 at 2.69 and 1 at 2.71 Å) and 1 Sb at 2.87 Å [TeRh₃Sb tetrahedron, angles 98 to 122°]"}, "shortest_distances_of_other_pairs_Å": {"Sb–Sb": 3.38}, "lowest_mixture_of_other_formulas": [{"formula": "Rh2SbTe3", "space_group": "Pm", "share_of_atoms": 0.667, "formation_energy_eV_per_atom": -0.491, "structure_is_by_analogy": true}, {"formula": "RhSb2", "space_group": "P2_1/c", "share_of_atoms": 0.333, "formation_energy_eV_per_atom": -0.505, "structure_is_from": "the Materials Project"}], "energy_above_that_mixture_meV_per_atom": -62}, "measured": ["Measured on RhSbTe (pyrite type): density 8.96 g/cm³ (298 K, X-ray density)."], "structure": {"cell": {"a": 6.696, "b": 6.451, "c": 6.672, "beta": 105.35}, "sites": [["Rh", "4e", 0.2468, 0.0043, 0.2507], ["Sb", "4e", 0.1358, 0.1333, 0.8625], ["Te", "4e", 0.3538, 0.6316, 0.1462]], "relaxed_in": "r²SCAN", "before_relaxation": {"source": "a calculated one from the Alexandria database", "space_group": "P2_1/c", "cell": {"a": 6.731, "b": 6.482, "c": 6.706, "beta": 105.13}, "sites": [["Rh", "4e", 0.2475, 0.0039, 0.2508], ["Sb", "4e", 0.1353, 0.1343, 0.8628], ["Te", "4e", 0.3546, 0.6319, 0.1453]]}}, "notes_on_the_results": {"notes": ["Through its 3 Te, Rh shares an edge with 1 Rh, and corners with 4 Rh (Rh–Te–Rh 122°). That count leaves out Sb.", "Another structure of this formula, one from the Materials Project in space group P2_13, lies 3 meV per atom above the crystal, which counts as a tie, and its volume is about 3% smaller.", "The relaxed crystal is itself among the listed phases, one from Alexandria.", "No lower state came from starting with parallel spins.", "It has no gap, as the valence and conduction bands overlap, by at least 0.40 eV.", "With spin–orbit coupling it has no gap, as the valence and conduction bands overlap by at least 0.40 eV. Without it there is none, as they overlap by at least 0.40 eV. The two overlaps come from different k-points, so a change in them needn't all be the coupling's."]}, "run_times": {"relaxation_and_ground_state": ["The learned potential PET-MAD, first guess at the structure, which DFT may not use (12 atoms): 14 s on 4 vCPUs (AMD EPYC).", "r²SCAN single point, 2 runs (12 atoms): 37 s (126 k-points, light settings) and 41 s (36 k-points, spin-polarised) on 4 vCPUs (Intel Xeon).", "r²SCAN single point, 3 runs (12 atoms): from 12 s (126 k-points, spin-polarised, light settings) to 18 s (336 k-points) on 16 vCPUs (Intel Xeon), summing to 42 s.", "r²SCAN relaxation (12 atoms, 144 k-points, 6 steps): 16 s on 16 vCPUs (AMD EPYC).", "r²SCAN single point with band energies, 3 runs (12 atoms, 150 k-points): from 14 s (bands at 27 k-points) to 28 s (bands at 240 k-points) on 16 vCPUs (Intel Xeon), summing to 58 s.", "r²SCAN single point with density of states (12 atoms, 80 k-points, 640-point k-mesh for the density of states): 25 s on 16 vCPUs (Intel Xeon).", "r²SCAN+SOC single point with density of states (12 atoms, 80 k-points, 640-point k-mesh for the density of states): 80 s on 16 vCPUs (Intel Xeon).", "r²SCAN+SOC single point with band energies (12 atoms, 80 k-points, bands at 16 k-points): 38 s on 16 vCPUs (Intel Xeon).", "Together these used 75 vCPU-minutes."]}}